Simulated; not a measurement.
{"formula": "CdZn4Se5", "space_group": "I-4m2", "property": "surface energy and band edges", "of": {"face": "(0 0 1)", "termination": "half a plane of Cd, with Se at 1.68 Å beneath it as cut"}, "method": {"name": "r²SCAN on a slab, with HSE06 for the band edges that are marked so", "program": "dft", "known_error": "In our tests on ten faces, ionisation energies were on average 0.4 eV off in HSE06 and 0.8 in r²SCAN, and up to 1.1 and 1.7 too low (MgO), and seven faces' affinities 0.3 and 0.4 eV off on average, and up to 0.9 and 1.2; the surface energy is untested."}, "notes": ["The cut leaves half of one plane on each side, and a face that ends in a whole plane can have very different values.", "The cut breaks 12.1 Cd–Se (2.63 Å) bonds per nm², for the two new faces together.", "The slab is bare and stoichiometric. A learned potential (PET-OMat) chose its cut and starting positions, from which r²SCAN relaxed it, with its middle held. A reconstruction may have been missed.", "The remaining notes are on the crystal's structure and ground state.", "The gap in r²SCAN is typically 20 to 30% too narrow, by our tests."], "caution": "Some of these results are doubtful; see the notes after them.", "structure": {"cell": {"a": 4.057, "c": 28.986}, "sites": [["Cd", "2a", 0, 0, 0], ["Zn", "4e", 0, 0, 0.2019], ["Zn", "4e", 0, 0, 0.3944], ["Se", "2c", 0, 0.5, 0.25], ["Se", "4f", 0, 0.5, 0.0578], ["Se", "4f", 0, 0.5, 0.6537]], "relaxed_in": "r²SCAN", "starting_structure": "a calculated one from the Materials Project", "slab": {"atoms": 40, "thickness_A": 29.0, "surface_cell": {"a": 5.74, "b": 5.74, "gamma": 90.0}}}, "values": {"surface_energy_J_per_m2": 0.59, "ionisation_energy_eV": 5.26, "electron_affinity_eV": 3.67, "ionisation_energy_hse06_eV": 5.56, "electron_affinity_hse06_eV": 3.45, "gap_at_face_eV": 1.59, "tensile_surface_stress_averaged_over_directions_N_per_m": -0.1, "outer_atoms_move_out_from_slab_middle_A": {"Cd": -1.26}}, "ground_state": {"method": "r²SCAN", "program": "dft", "energy_above_hull_meV_per_atom": 9, "magnetic_order": "none"}, "notes_on_the_results": {"notes": ["Relaxing moves Cd atoms by up to 1.3 Å, so the values are of a face that has rearranged, and may no longer end as it was cut.", "Another cut of this face gives 0.55 J/m², as the mean of its two sides.", "Another cut of this face gives 0.58 J/m², as the mean of its two sides.", "The remaining notes are on the crystal's structure and ground state.", "Learned potentials relaxed some other structures of this formula and put them higher, and DFT didn't calculate them, so one may still be lower."]}, "run_times": {"this_property": ["The learned potential PET-OMat, first guess at the structure, which DFT may not use (10 atoms): 10 s on 4 vCPUs (AMD EPYC).", "The learned potential PET-OMat, screening and relaxations of candidate slabs, 4 runs (at most 128 atoms): from 30 s (1 face) to 5.5 min (14 faces) on 16 vCPUs, summing to 7.7 min.", "r²SCAN relaxation in a fixed cell, 10 runs (cell with vacuum): from 11 s (20 atoms, 9 k-points, 4 steps) to 1.9 min (90 atoms, 4 k-points, 5 steps) on 16 vCPUs (AMD EPYC), summing to 6.5 min.", "r²SCAN single point, 15 runs: from 18 s (40 atoms, 16 k-points, cell with vacuum) to 3.9 min (50 atoms, 56 k-points, cell with vacuum) on 16 vCPUs (AMD EPYC), summing to 17 min.", "r²SCAN single point, 11 runs: from 11 s (10 atoms, 48 k-points) to 72 s (60 atoms, 3 k-points, cell with vacuum) on 4 vCPUs (AMD EPYC), summing to 5.3 min.", "r²SCAN single point with band energies, 5 runs (cell with vacuum): from 61 s (40 atoms, 16 k-points, bands at 38 k-points) to 4.2 min (90 atoms, 5 k-points, bands at 15 k-points) on 16 vCPUs (AMD EPYC), summing to 11 min.", "r²SCAN single point with band energies, 2 runs (10 atoms, bands at 1 k-point): 9 s (25 k-points) and 10 s (49 k-points) on 4 vCPUs (AMD EPYC).", "HSE06 single point with band energies (10 atoms, 49 k-points, bands at 1 k-point): 34 s on 16 vCPUs (AMD EPYC).", "HSE06 single point, 4 runs (cell with vacuum): from 3.9 min (20 atoms, 9 k-points) to 79 min (60 atoms, 3 k-points) on 16 vCPUs (AMD EPYC), summing to 94 min.", "HSE06 single point (50 atoms, 3 k-points, cell with vacuum): 54 min on 32 vCPUs (AMD EPYC).", "Together these used 66 vCPU-hours.", "These runs were for 7 cuts of its faces together."]}}